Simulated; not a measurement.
{"formula": "BaCeCuSeS2", "space_group": "Cmcm", "property": "electric field gradients and quadrupole couplings", "method": {"name": "r²SCAN+rVV10", "program": "dft", "known_error": "In our tests on 74 crystals, none a known magnet or with a U, 83 quadrupole couplings lay typically 10% from the measured ones, but small ones can be far off, and in four salts with nearly degenerate d orbitals Fe's Mössbauer splittings were mostly 1.6 to 3 times too large."}, "notes": ["The gradients are for atoms at rest. Vzz is the tensor's principal value of largest size. A coupling is the size of eQVzz/h, for the isotope's tabulated quadrupole moment Q (Stone, IAEA, INDC(NDS)-0833, 2021).", "Spin–orbit coupling is left out, which can move the gradients at and beside Ce. In our tests it moved some heavy elements' by next to nothing, and Bi's in Bi₂Se₃ by over half.", "The gradients are those of the magnetic state, whose order, uneven filling of the orbitals or slight distortion can give a site a gradient or an asymmetry that the structure's symmetry forbids. Where it makes a site's atoms differ, the largest is given. An NQR line leaves out the hyperfine field of that order, which would split it.", "The remaining notes are on the crystal's structure and ground state.", "r²SCAN leaves the 4f electron of trivalent Ce at the Fermi level, which can make an insulator a metal. A partly filled 4f shell has several states in r²SCAN, and a calculation can end in one that is up to 0.1 eV per atom above the lowest.", "Beside the open 4f shell of trivalent Ce, Eu or Yb, the gap in r²SCAN+rVV10 usually opens at the 4f levels, and was 4 to 8 times too narrow in our tests on five oxides.", "r²SCAN+rVV10 can choose the wrong magnetic order, or give one to a crystal that really has none."], "caution": "Some of these results are doubtful; see the notes after them.", "structure": {"cell": {"a": 4.149, "b": 13.63, "c": 10.921}, "sites": [["Ba", "4c", 0, 0.2446, 0.25], ["Ce", "4a", 0, 0, 0], ["Cu", "4c", 0, 0.5323, 0.25], ["Se", "4c", 0, 0.9259, 0.25], ["S", "8f", 0, 0.3691, 0.5765]], "relaxed_in": "r²SCAN+rVV10", "starting_structure": "a calculated one from the Open Quantum Materials Database"}, "values": {"sites": {"Ba": {"Vzz_1e21_V_per_m2": 4.07, "asymmetry": 0.65, "isotope": "137Ba", "quadrupole_coupling_size_MHz": 23.2, "highest_NQR_line_MHz": 12.4}, "Ce": {"Vzz_1e21_V_per_m2": null}, "Cu": {"Vzz_1e21_V_per_m2": -2.25, "asymmetry": 0.55, "Vzz_axis": "along c", "isotope": "63Cu", "quadrupole_coupling_size_MHz": 12.0, "highest_NQR_line_MHz": 6.28}, "Se": {"Vzz_1e21_V_per_m2": -10.5, "asymmetry": 0.84}, "S": {"Vzz_1e21_V_per_m2": 5.26, "asymmetry": 0.01, "isotope": "33S", "quadrupole_coupling_size_MHz": 8.83, "highest_NQR_line_MHz": 4.41}}}, "ground_state": {"method": "r²SCAN+rVV10", "program": "dft", "energy_above_hull_meV_per_atom": 16, "magnetic_order": "antiferromagnetic", "kind_of_order_is_decided_in_this_method": false}, "notes_on_the_results": {"notes": ["In 10²¹ V/m², Vzz comes out as +3.97 (asymmetry 0.35) at Ce. That isn't given as a value, since the f shell may be partly filled, and this calculation can't be relied on for which of its orbitals are filled.", "By Löwdin's projections, Cu's d orbitals hold 9.78 electrons, and dxy + dx²−y² − (dxz + dyz)/2 − dz² is +0.02, with z along the axis of Vzz. These counts move charge from anions to cations, so they compare only between sites with like neighbours, and to about 0.03 electron. A positive imbalance makes Vzz more positive, but uneven p orbitals, which aren't counted, often outweigh it.", "Where the asymmetry is near 1, Vzz's sign and axis say little.", "The remaining notes are on the crystal's structure and ground state.", "The magnetic order is undecided, since the states that were compared may fill their orbitals differently."]}, "run_times": {"this_property": ["r²SCAN+rVV10 single point with electric field gradients (24 atoms, 144 k-points, spin-polarised): 36 min on 16 vCPUs (Intel Xeon).", "r²SCAN+rVV10 single point (24 atoms, 144 k-points, spin-polarised): 13 min on 16 vCPUs (AMD EPYC).", "Together these used 13 vCPU-hours."]}}